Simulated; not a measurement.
{"formula": "Zr2FeRh", "space_group": "Fm-3m", "property": "relaxed structure and formation energy", "method": {"name": "r²SCAN", "program": "dft", "known_error": "On magnetic metals in our tests, it missed measured formation enthalpies by 0.08 eV per atom and volumes by 2% on average. Its competing phases and elements may have used any of our builds. Put on one zero, their energies agreed within 0.13 meV per atom in nine of ten, but about one magnetic run in fifty ended in another state."}, "notes": ["A learned potential took the relaxation's first steps, and DFT finished it. No distortion of lower symmetry was looked for, except any that an order of spins or orbitals brings, so the crystal may be unstable against one.", "The hull is built from a list of measured and predicted phases of these elements, in the same method. Most of those were relaxed by a learned potential and then loosely by DFT, which in a few left the potential's cell as it was.", "In our tests the cohesive energies of 22 transition metals missed by 0.4 eV per atom on average, and a compound carries its elements' errors in proportion.", "The states at the Fermi level are averaged over about 0.1 eV.", "The formation energy is relative to ω-Zr (lower in r²SCAN than its usual form), ferromagnetic bcc Fe and fcc Rh.", "Our list of phases has no other structure of this formula, so none was compared.", "r²SCAN puts the magnetic metals Cr, Fe and Co too low in energy beside many of their compounds, so one that has been made can seem unstable, most of all where that element is among its competing phases. In our tests, the formation energies of CoSb, Co₂P, Zr₂Co, HfCo₂, FeGe, FeSi and Cr₃Si lay about 0.1 to 0.2 eV per atom above measured ones, but those of Pt's alloys with Cr or Fe (CrPt₃, FePt, FePt₃ and Fe₃Pt) lay about as far below.", "r²SCAN can give a metal moments that are too large, or that the real one lacks, and can choose the wrong order."], "values": {"formation_energy_eV_per_atom": -0.441, "energy_above_hull_meV_per_atom": 74, "cohesive_energy_eV_per_atom": 5.81, "band_gap_eV": 0.0, "states_at_fermi_level_per_eV_per_atom": 0.47, "unenhanced_sommerfeld_coefficient_mJ_per_K2_per_mol_of_atoms": 1.1, "density_g_per_cm3": 8.25, "volume_Å3_per_atom": 17.17, "magnetic_order": "ferromagnetic", "kind_of_order_is_decided_in_this_method": true, "net_moment_μB_per_formula_unit": 1.07, "dimensions_of_bonding": 3, "is_polar": false, "nearest_neighbours_Å": {"Zr–Fe": 2.81, "Zr–Rh": 2.81}, "neighbours": {"Zr": "4 Rh at 2.81 Å, 4 Fe at 2.81 Å and 6 Zr at 3.25 Å", "Fe": "8 Zr at 2.81 Å and 6 Rh at 3.25 Å", "Rh": "8 Zr at 2.81 Å and 6 Fe at 3.25 Å"}, "lowest_mixture_of_other_formulas": [{"formula": "ZrFe2", "space_group": "Fd-3m", "share_of_atoms": 0.375, "formation_energy_eV_per_atom": -0.199, "structure_is_from": "the Materials Project"}, {"formula": "Zr2Rh", "space_group": "I4/mmm", "share_of_atoms": 0.375, "formation_energy_eV_per_atom": -0.591, "structure_is_by_analogy": true}, {"formula": "ZrRh", "space_group": "Pnma", "share_of_atoms": 0.25, "formation_energy_eV_per_atom": -0.871, "structure_is_from": "the Materials Project"}], "energy_above_that_mixture_meV_per_atom": 74}, "structure": {"cell": {"a": 6.501}, "sites": [["Zr", "8c", 0.25, 0.25, 0.25], ["Fe", "4a", 0, 0, 0], ["Rh", "4b", 0.5, 0.5, 0.5]], "relaxed_in": "r²SCAN", "before_relaxation": {"source": "a calculated one from the Alexandria database", "space_group": "Fm-3m", "cell": {"a": 6.508}, "sites": [["Zr", "8c", 0.25, 0.25, 0.25], ["Fe", "4a", 0, 0, 0], ["Rh", "4b", 0.5, 0.5, 0.5]]}}, "notes_on_the_results": {"notes": ["The Zr₂Rh in the mixture lies 7 meV per atom below a measured form, which is in space group I4/mcm (COD 1524522).", "The relaxed crystal is itself among the listed phases, one built by analogy with a form of Hf₂FeRh."]}, "run_times": {"relaxation_and_ground_state": ["The learned potential PET-OMat, first guess at the structure, which DFT may not use (4 atoms): 13 s on 4 vCPUs (AMD EPYC).", "r²SCAN single point, 8 runs: from 3 s (4 atoms, 5×5×5 k-mesh, spin-polarised) to 10 s (8 atoms, 432 k-points, spin-polarised, light settings) on 4 vCPUs (AMD EPYC), summing to 46 s.", "r²SCAN single point, 3 runs (spin-polarised): from 9 s (16 atoms, 216 k-points, light settings) to 31 s (8 atoms, 1,728 k-points) on 16 vCPUs, summing to 55 s.", "r²SCAN relaxation (4 atoms, 8×8×8 k-mesh, spin-polarised, 4 steps): 5 s on 4 vCPUs (AMD EPYC).", "r²SCAN relaxation, 3 runs (spin-polarised, 4 steps): from 6 s (8 atoms, 256 k-points) to 7 s (4 atoms, 15×15×15 k-mesh) on 16 vCPUs (AMD EPYC), summing to 19 s.", "r²SCAN single point (4 atoms, 8×8×8 k-mesh, spin-polarised, light settings): 4 s on 4 vCPUs (AMD EPYC).", "r²SCAN single point with band energies (4 atoms, 3,456 k-points, bands at 108 k-points, spin-polarised): 10 s on 4 vCPUs (AMD EPYC).", "Together these used 25 vCPU-minutes."]}}